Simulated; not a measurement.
{"formula": "PtAs2", "space_group": "Pa-3", "property": "electric field gradients and quadrupole couplings", "method": {"name": "r²SCAN", "program": "dft", "known_error": "In our tests on 74 crystals, 83 quadrupole couplings of various elements lay typically 10% from the measured ones, and within 25% four times in five, though small ones can be far off."}, "notes": ["The gradients are for atoms at rest. Vzz is the tensor's principal value of largest size. A coupling is the size of eQVzz/h, for the isotope's tabulated quadrupole moment Q (Stone, IAEA, INDC(NDS)-0833, 2021).", "Spin–orbit coupling is left out, which can move the gradients at and beside Pt. In our tests it moved some heavy elements' by next to nothing, and Bi's in Bi₂Se₃ by over half."], "caution": "The crystal's structure or ground state is in some doubt; see the notes after the results.", "structure": {"cell": {"a": 6.009}, "sites": [["Pt", "4a", 0, 0, 0], ["As", "8c", 0.384, 0.384, 0.384]], "relaxed_in": "r²SCAN", "starting_structure": "a measured one from the Crystallography Open Database"}, "values": {"sites": {"Pt": {"Vzz_1e21_V_per_m2": null}, "As": {"Vzz_1e21_V_per_m2": 6.83, "asymmetry": 0.0, "Vzz_axis": "along ⟨111⟩ (towards a neighbouring As)", "isotope": "75As", "quadrupole_coupling_size_MHz": 51.4, "highest_NQR_line_MHz": 25.7}}}, "ground_state": {"method": "r²SCAN", "program": "dft", "energy_above_hull_meV_per_atom": 0, "magnetic_order": "none"}, "notes_on_the_results": {"notes": ["In 10²¹ V/m², Vzz comes out as −5.47 (asymmetry 0.00) at Pt. That isn't given as a value, since it's what is left of large parts that cancel, on which our codes have disagreed.", "Among the atoms of As, Vzz lies along 4 different directions.", "By Löwdin's projections, As's p orbital along the axis of Vzz holds 1.01 electrons, and the two across it 1.21 each on average. These counts move charge from anions to cations, so they compare only between sites with like neighbours, and to about 0.03 electron. In our tests such counts followed large changes of a gradient, but not always those of about 10%.", "The remaining notes are on the crystal's structure and ground state.", "In r²SCAN, a gap as narrow as this crystal's is often half the real one, or less."]}, "run_times": {"this_property": ["r²SCAN single point with electric field gradients (12 atoms, 250 k-points): 8 s on 4 vCPUs (AMD EPYC).", "r²SCAN single point (12 atoms, 250 k-points): 12 s on 4 vCPUs (AMD EPYC).", "Together these used 80 vCPU-seconds."]}}